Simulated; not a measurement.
{"formula": "Ti5MoRh4", "space_group": "P4/mmm", "property": "optical response and colour of a metal", "method": {"name": "r²SCAN", "program": "dft", "known_error": "In our tests on 21 metals, its reflectance near 633 nm missed the measured one by 4 percentage points in the median, but by 19 to 28 in copper, TiN and AuAl₂, and in an earlier test by 38 in VN."}, "notes": ["The spectrum is that of independent particles, without local fields or spin–orbit coupling. The free electrons' damping isn't calculated, but taken as 0.1 eV. The transitions between bands are smeared by 0.1 eV, and their lifetimes, which would smooth peaks and dips, are left out.", "A reflectance is a flat surface's at normal incidence, and the colour is that of its mirror reflection in daylight. They and ε are means over polarisations. The film is free-standing and has that mean ε, and the sunlight is AM1.5G. The sphere is far smaller than the wavelength, and a value for a range is a mean over photon energy. The dip is the lowest clear local minimum from 390 to 750 nm, and its place is only rough.", "The lowest plasmon is taken as the first energy at which ε₁ rises through zero with an ε₂ under 2, or under 5 if that zero is sharp. The strongest peak of energy loss can lie far higher. Over 8 eV ε₁ often grazes zero, so the plasmon can be many eV wide, and another zero could have counted. Its energy hasn't been tested against measurement."], "structure": {"cell": {"a": 3.13, "c": 15.234}, "sites": [["Ti", "1a", 0, 0, 0], ["Ti", "2g", 0, 0, 0.1988], ["Ti", "2g", 0, 0, 0.4016], ["Mo", "1d", 0.5, 0.5, 0.5], ["Rh", "2h", 0.5, 0.5, 0.0983], ["Rh", "2h", 0.5, 0.5, 0.2932]], "relaxed_in": "r²SCAN", "starting_structure": "a calculated one from the Alexandria database"}, "values": {"unscreened_plasma_energy_of_free_electrons_eV": 4.13, "least_unscreened_plasma_energy_over_polarisations_eV": 2.21, "polarisation_of_plasmon_and_onset": "across c", "lowest_plasmon_eV": 11.08, "interband_onset_eV": null, "reflectance_percent": {"450 nm": 47, "550 nm": 51, "633 nm": 54, "650 nm": 55}, "permittivity_at_633_nm": {"ε1": 0.81, "ε2": 22}, "dip_in_reflectance": {"wavelength_nm": 450, "reflectance_percent": 47}, "interband_ε2": {"0.5 eV": 69, "0.75 eV": 47, "1 eV": 36, "1.25 eV": 34, "1.5 eV": 30, "2 eV": 21, "3 eV": 19, "5 eV": 13}, "colour_CIELAB": {"L*": 77, "a*": 0, "b*": 3, "C*": 3}, "sunlight_absorbed_by_an_opaque_piece_percent": 41, "daylight_through_a_10_nm_film_percent": 22, "width_of_hyperbolic_range_eV": 0.0, "absorption_of_a_small_sphere_in_water_um2_per_um3": {"400 to 700 nm": 11, "700 to 1350 nm": 4.7}, "mean_interband_ε2_from_800_to_2500_nm": 41}, "ground_state": {"method": "r²SCAN", "program": "dft", "energy_above_hull_meV_per_atom": 50, "magnetic_order": "none"}, "notes_on_the_results": {"notes": ["The free electrons' plasma energy is 4.13 eV (4.8 across c and 2.2 along c). The plasmon is given for light polarised across c, where the crystal conducts best. That polarisation's ε₁ first rises through zero at 1.74 eV, but with an ε₂ of 21 that is too damped to count as a plasmon. The lowest zero that is sharp, or has little loss, is the plasmon at 11.08 eV.", "Up to 8 eV, the mean ε₂ of the transitions between bands has a local peak of 25 at 3.5 eV. For light polarised across c, the ε₂ of the transitions between bands is already over 1 at 0.3 eV, the lowest energy that is looked at, so no onset is given. A clear window, in which it stays under 1 just above the plasmon, is looked for only where the plasmon lies under 5 eV.", "At 633 nm, by axis, ε is 2.7 + 19i across c and −3.0 + 26i along c. Depending on the polarisation, it reflects 51% across c and 60% along c, a contrast of 9 points.", "The absorption of a small sphere of it in water has no strong, clear peak between 0.5 and 5 eV, but rises to 36 μm² per μm³ by 5 eV. The sphere's plasmon needs ε₁ near −3.5 and a small ε₂.", "From 0.88 eV to 1.46 eV, ε₁ is negative for one polarisation and positive for another, and that is the widest of several such stretches. But to count as hyperbolic it has to be larger in size than ε₂ in both, and no such range is 0.05 eV wide. Within that stretch it comes nearest at 1.08 eV, where ε is −9.0 + 35i across c and 8.4 + 43i along c."]}, "run_times": {"this_property": ["r²SCAN single point with independent-particle optics (10 atoms, 392 k-points, 171 bands, k·p interpolation between the k-points): 2.1 min on 4 vCPUs (AMD EPYC)."]}}